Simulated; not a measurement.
{"formula": "Sc5Pt4Au", "space_group": "P4/mmm", "property": "Mössbauer parameters", "of": {"nucleus": "197Au"}, "method": {"name": "r²SCAN", "program": "dft", "known_error": "Those of linear gold(I) were 11 to 38% too small, and those of square-planar gold(III) up to 1.9 mm/s off, most of all where the measured one is near zero."}, "notes": ["Spin–orbit coupling is left out, which can move the gradients at and beside Pt and Au. In our tests it moved some heavy elements' by next to nothing, and Bi's in Bi₂Se₃ by over half.", "The line was fitted to shifts from −1.47 to +2.45 mm/s, so one outside that range may be further off."], "structure": {"cell": {"a": 3.309, "c": 16.473}, "sites": [["Sc", "1a", 0, 0, 0], ["Sc", "2g", 0, 0, 0.196], ["Sc", "2g", 0, 0, 0.3928], ["Pt", "2h", 0.5, 0.5, 0.0979], ["Pt", "2h", 0.5, 0.5, 0.2948], ["Au", "1d", 0.5, 0.5, 0.5]], "relaxed_in": "r²SCAN", "starting_structure": "a calculated one from the Alexandria database"}, "values": {"sites": {"Au": {"isomer_shift_mm_per_s": null, "quadrupole_splitting_mm_per_s": 0.54, "Vzz_1e21_V_per_m2": 5.12, "asymmetry": 0, "Vzz_axis": "along c"}}}, "ground_state": {"method": "r²SCAN", "program": "dft", "energy_above_hull_meV_per_atom": 12, "magnetic_order": "none"}, "notes_on_the_results": {"notes": ["The parameters are for atoms at rest. Velocities are for the γ ray of 77.3 keV. The splitting has the sign of eQVzz, for the ground level's tabulated quadrupole moment Q of +547 mb (Stone, IAEA, INDC(NDS)-0833, 2021).", "At Au the isomer shift comes out as +5.64 mm/s.", "By Löwdin's projections in the DFT code, Au's d orbitals hold 9.61 electrons, and dxy + dx²−y² − (dxz + dyz)/2 − dz² is 0.00, with z along the axis of Vzz. These counts move charge from anions to cations, so they compare only between sites with like neighbours, and to about 0.03 electron. A positive imbalance makes Vzz more positive, but uneven p orbitals, which aren't counted, often outweigh it.", "The isomer shift is against a source in Pt, from the density at the nucleus by a straight line that is fitted to the measured shifts of 12 sites. It misses those by nearly a fifth of their range, so the shift isn't given as a value."]}, "run_times": {"this_property": ["r²SCAN single point with electric field gradients (10 atoms, 2,352 k-points): 86 s on 4 vCPUs (Intel Xeon).", "r²SCAN single point with electric field gradients on a coarser k-mesh as a check (10 atoms, 1,024 k-points): 81 s on 4 vCPUs (Intel Xeon).", "r²SCAN single point (10 atoms, 484 k-points): 24 s on 4 vCPUs (AMD EPYC).", "Together these used 13 vCPU-minutes."]}}